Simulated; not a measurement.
{"formula": "La4InSbS9", "space_group": "P4_12_12", "property": "relaxed structure and ground state", "method": {"name": "PBE+D3", "program": "dft", "in_general": "The crystal is relaxed with density functional theory in a plane-wave PAW code, using PBE+D3, with spin. That is PBE, a GGA functional, with the D3(BJ) correction for dispersion forces. DFT starts from a learned potential's guess (PET-MAD or PET-OMat) where that lies near the starting structure, and from the starting structure too where the guess goes far. A few collinear magnetic orders are tried wherever a moment survives, and the relaxation keeps the starting symmetry unless such an order lowers it. All this is at 0 K, for perfectly ordered crystals, without zero-point energy, spin–orbit coupling or a Hubbard U."}, "values": {"volume_Å3_per_atom": 24.37, "density_g_per_cm3": 4.91, "formation_energy_eV_per_atom": -1.7, "band_gap_eV": 2.18, "least_direct_gap_eV": 2.22, "magnetic_order": "none"}, "structure": {"cell": {"a": 10.191, "c": 28.165}, "sites": [["La", "8b", 0.0027, 0.2303, 0.1995], ["La", "8b", 0.0106, 0.3524, 0.0526], ["La", "8b", 0.0558, 0.7295, 0.9083], ["La", "8b", 0.0593, 0.2759, 0.9121], ["In", "8b", 0.0133, 0.797, 0.0469], ["Sb", "8b", 0.0078, 0.1425, 0.6941], ["S", "4a", 0.1809, 0.1809, 0], ["S", "4a", 0.8064, 0.8064, 0], ["S", "8b", 0.0021, 0.605, 0.0997], ["S", "8b", 0.0041, 0.4959, 0.7185], ["S", "8b", 0.0059, 0.9873, 0.1033], ["S", "8b", 0.0073, 0.1794, 0.7878], ["S", "8b", 0.0179, 0.8111, 0.8003], ["S", "8b", 0.176, 0.7024, 0.6265], ["S", "8b", 0.1907, 0.2984, 0.1276], ["S", "8b", 0.1968, 0.7914, 0.5043]], "relaxed_in": "PBE+D3", "starting_structure": "a measured one from the Crystallography Open Database", "before_relaxation": {"space_group": "P4_12_12", "cell": {"a": 10.273, "c": 28.312}, "sites": [["La", "8b", 0.003, 0.2319, 0.1991], ["La", "8b", 0.0104, 0.3518, 0.0524], ["La", "8b", 0.0558, 0.729, 0.9082], ["La", "8b", 0.0597, 0.2759, 0.9116], ["In", "8b", 0.0129, 0.7966, 0.0472], ["Sb", "8b", 0.0072, 0.1386, 0.6942], ["S", "4a", 0.1834, 0.1834, 0], ["S", "4a", 0.8107, 0.8107, 0], ["S", "8b", 0.002, 0.6059, 0.0987], ["S", "8b", 0.0032, 0.4964, 0.7182], ["S", "8b", 0.0053, 0.986, 0.1022], ["S", "8b", 0.0075, 0.1763, 0.7883], ["S", "8b", 0.017, 0.8143, 0.8001], ["S", "8b", 0.1757, 0.7026, 0.6264], ["S", "8b", 0.1895, 0.2988, 0.1275], ["S", "8b", 0.194, 0.7945, 0.5035]]}}, "measured": ["The calculation began from the structure of COD 4117406 (Zhao et al., Journal of the American Chemical Society, 2012, doi:10.1021/ja2109008)."], "notes_on_the_results": {"notes": ["Relaxed La₄InSbS₉: space group P4_12_12, 120 atoms in the primitive cell, 24.37 Å³ per atom, 4.91 g/cm³", "Neighbours: La1 has 9 S (6 at 2.83 to 2.92 and 3 at 3.40 to 3.67 Å). La2 and La4 have 8 S (6 at 2.82 to 2.93 and 2 at 3.56 to 3.75 Å) [more S from 3.99 Å]. La3 has 8 S (7 at 2.82 to 3.18 and 1 at 3.71 Å). In has 4 S (2 at 2.46, 1 at 2.49 and 1 at 2.51 Å) [InS₄ tetrahedron, angles 103 to 114°]. Sb has 4 S at 2.47 to 2.88 Å [SbS₄, all to one side, with angles of 78 to 161°]. S1 has 4 La (2 at 2.87 and 2 at 2.93 Å). S2 has 2 In at 2.49 Å (110° apart) and 4 La (2 at 3.54 and 2 at 3.71 Å). S3 has 1 In at 2.46 Å and 3 La (2 at 2.90 and 1 at 2.92 Å). S4, S8 and S9 have 4 La at 2.82 to 2.90 Å. S5 has 1 In at 2.51 Å, 3 La (1 at 2.88, 1 at 2.92 and 1 at 3.67 Å) and 1 Sb at 2.88 Å. S6 has 2 Sb at 2.50 and 2.67 Å and 3 La (1 at 2.92, 1 at 3.56 and 1 at 3.67 Å). S7 has 1 Sb at 2.47 Å and 4 La (3 at 2.88 to 3.18 and 1 at 3.69 Å). S10 has 1 In at 2.46 Å and 4 La (2 at 2.91 to 3.01 and 2 at 3.40 to 3.75 Å). The shortest La–Sb distance is 3.80 Å, Sb–Sb 3.82 Å and La–In 3.96 Å.", "Formation energy: −1.700 eV per atom, from double hcp La (space group P6_3/mmc), fcc In (space group Fm-3m, not its usual form), rhombohedral Sb (space group R-3m) and orthorhombic S₈ (space group Fddd).", "Magnetism: no moments survive from a start with parallel spins.", "Band gap (PBE+D3): 2.18 eV, indirect, from Γ to a point near k = (0.38, 0, 0). At their nearest, the two edges' k-points lie 0.23 Å⁻¹ apart. The least direct gap is 2.22 eV, at Γ. Here k is in the reciprocal axes of the conventional cell."]}, "run_times": {"this_calculation": ["The learned potential PET-MAD, first guess at the structure, which DFT may not use (120 atoms): 14 s on 4 vCPUs (Intel Xeon).", "PBE+D3 single point, 2 runs (120 atoms): 1.8 min (16 k-points) and 3.2 min (9 k-points, spin-polarised) on 16 vCPUs.", "PBE+D3 relaxation (120 atoms, 9 k-points, 7 steps): 4.1 min on 16 vCPUs (Intel Xeon).", "PBE+D3 single point with band energies, 3 runs (120 atoms, 9 k-points): from 3.0 min (bands at 12 k-points) to 5.1 min (bands at 13 k-points) on 16 vCPUs, summing to 13 min.", "s-dftd3, D3 dispersion energies at several volumes (120 atoms): 1 s on 4 vCPUs (AMD EPYC).", "Together these used 5.8 vCPU-hours."]}}